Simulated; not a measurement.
{"material": "P6₃/mmc TiSe(10-10) on Pm-3m Ti₃AlC(100)", "family": "joints between two conductors", "design": {"substrate": "Ti3AlC", "film": "TiSe", "fit": 1}, "method": "One abrupt interface between two stoichiometric slabs in vacuum, at 0 K, with the film strained to the substrate. Indices are on the axes of each space group's standard setting. Each crystal was relaxed beforehand in r²SCAN+rVV10 in VASP. The learned potential PET-MAD ranked its faces and endings, and with D3 chose the arrangement, and but for magnetic metals and some other magnets set the film's thinning and inner displacements and each slab's far face, which DFT holds as they are. r²SCAN+rVV10 in our DFT code (PAW, 480 eV, dipole correction) relaxed up to 6 Å on each side of the interface, and the same atoms of each slab alone, for up to three pairs of endings. The values are those of the pair with the highest work of separation less the cost of its two cuts, which is the potential's less what the bare slabs gain in DFT.", "check_against_measurements": {"summary": "The works were compared with published values for 30 pairs. The 6 pairs of solid elements, whose values rest on estimated surface energies, were 0.27 J/m² off (root mean square), but the 24 of a metal on a carbide, nitride or boride, mostly measured as liquid drops and then raised by 28% (the median by which the solid metals' calculated surface energies exceed their liquids' measured surface tensions), were 1.3 J/m² too high on average, and their differences hardly beat predicting none (1.15 against 1.26 J/m²). The work functions of 41 faces, nearly all of elements, were 0.31 eV off, and 0.11 eV too low on average. Works between other compounds, and the distance, are unchecked. About a fifth of the library was added after this comparison: most of its magnets, ordered alloys and semimetals, every crystal of over 24 atoms, and those with Pr, Nd or a noble gas.", "properties": {"work of separation": {"bar": "missed, with an error in a change of 1.18 J/m², against a bar of 0.45 and 1.44 for predicting no change", "least_change_taken_as_resolved": "1.45 J/m²"}, "contact potential": {"bar": "missed, with an error in a change of 0.41 eV, against a bar of 0.30 and 0.82 for predicting no change", "least_change_taken_as_resolved": "0.45 eV"}}}, "warnings": ["Nothing tests how far the two crystals would react in time, or whether this interface could be grown. Other faces, endings or oxygen contents can give very different values."], "caution": "Some of these results are doubtful; see the notes after them.", "substrate": {"formula": "Ti3AlC", "space_group": "Pm-3m", "lattice_lengths_A": [4.163, 4.163, 4.163], "face": "(100)", "cells_in_the_ending": 1, "outer_planes_before_relaxing": "Ti₂C, TiAl at 2.1 Å", "on_the_relaxed_bare_face": "each element's outermost atom lies at a depth of 0.0 Å for C, 0.3 Å for Ti and 2.2 Å for Al", "bare_work_function_eV": 4.4}, "film": {"formula": "TiSe", "space_group": "P6_3/mmc", "lattice_lengths_A": [3.415, 3.415, 6.753], "face": "(10-10)", "cells_in_the_ending": 1, "outer_planes_before_relaxing": "Se, Ti₂ at 1.0 Å, Se at 2.0 Å, Se at 3.0 Å", "on_the_relaxed_bare_face": "each element's outermost atom lies at a depth of 0.0 Å for Se and 1.3 Å for Ti", "note": "The lattice lengths are the unstrained crystal's, and the bare levels the strained film's.", "bare_work_function_eV": 4.02}, "fit": "4 cells of TiSe(10-10) on 5 of Ti₃AlC(100), with [2-423] along [012], in 86.7 Å² and 139 atoms; the film is strained by −2.5% and −3.6% in the plane and +2.7% along its normal", "values": {"work_of_separation_J_per_m2": 2.14, "shortest_distance_across_A": 2.02, "contact_potential_eV": -0.39}, "standard_errors": {}, "definitions": {"work_of_separation_J_per_m2": "The energy to part the interface into two relaxed slabs, with the film still strained.", "shortest_distance_across_A": "The shortest distance between an atom of the substrate and one of the film.", "contact_potential_eV": "The film's work function less the substrate's, on the bare faces that join."}, "search": ["the learned potential PET-MAD, with D3's dispersion, relaxed 32 placings of 2 pairs of endings, and has a work of separation of 2.45 J/m² for this one", "Ti₃AlC ends, before relaxing and in one cell of its face, in Ti₂C, TiAl at 2.1 Å", "TiSe ends, before relaxing and in one cell of its face, in Se, Ti₂ at 1.0 Å, Se at 2.0 Å, Se at 3.0 Å"], "other_endings": ["in the same DFT with Ti₃AlC ending in TiAl, Ti₂C at 2.1 Å, which ranks 0.44 J/m² behind: contact potential +0.24 eV and work of separation 1.71 J/m², with a bare work function of 3.78 eV for Ti₃AlC and Se–Ti nearest across (its joined cell's furthest atom, of Ti, moved 1.46 Å; less sure, for a rearranged joined cell)"], "bonding": "shortest distance across 2.02 Å (Ti–C, the film's atom first); contacts within 1.17 times their covalent radii and 0.7 Å of both atoms' shortest: Ti–C 4.6 per nm² at 2.02–2.09 Å, Se–Ti 19.6 per nm² at 2.60–3.22 Å, Ti–Ti 9.2 per nm² at 2.70–3.31 Å", "structure": {"cell_A": [[4.163, 8.326, 0.0], [-8.326, 4.163, 0.0], [0.0, 0.0, 38.4]], "symbols": "Ti Al Ti Ti C Ti Al Ti Ti C Ti Al Ti Ti C Ti Al Ti Ti C Ti Al Ti Ti C Ti Al Ti Ti C Ti Al Ti Ti C Ti Al Ti Ti C Ti Al Ti Ti C Ti Al Ti Ti C Ti Al Ti Ti C Ti Al Ti Ti C Ti Al Ti Ti C Ti Al Ti Ti C Ti Al Ti Ti C Se Ti Ti Se Se Ti Ti Se Se Ti Ti Se Se Ti Ti Se Se Ti Ti Se Se Ti Ti Se Se Ti Ti Se Se Ti Ti Se Se Ti Ti Se Se Ti Ti Se Se Ti Ti Se Se Ti Ti Se Se Ti Ti Se Se Ti Ti Se Se Ti Ti Se Se Ti Ti Se", "substrate_atoms": 75, "positions_from_the_learned_potential_A": [[-2.08, 6.25, 7.38], [-4.16, 4.17, 7.46], [-4.16, 6.24, 9.4], [-2.08, 4.16, 9.4], [-2.08, 6.24, 9.39], [-2.08, 6.25, 11.47], [-4.16, 4.17, 11.48], [-4.16, 6.28, 13.5], [-2.09, 4.15, 13.52], [-2.08, 6.25, 13.51], [-2.02, 6.22, 15.52], [-4.12, 4.2, 15.61], [-4.13, 6.34, 17.8], [-2.16, 4.18, 17.82], [-2.08, 6.28, 17.5], [-2.08, 10.41, 7.38], [-4.16, 8.33, 7.46], [-4.16, 10.41, 9.4], [-2.08, 8.33, 9.4], [-2.08, 10.41, 9.39], [-2.08, 10.41, 11.47], [-4.16, 8.33, 11.48], [-4.16, 10.43, 13.61], [-2.04, 8.34, 13.53], [-2.08, 10.42, 13.56], [-1.92, 10.42, 15.63], [-4.16, 8.35, 15.58], [-4.14, 10.55, 17.41], [-1.98, 8.32, 17.74], [-2.04, 10.44, 17.71], [-6.25, 6.25, 7.38], [-8.32, 4.17, 7.46], [0.0, 2.08, 9.4], [-6.24, 4.16, 9.4], [-6.24, 6.24, 9.39], [-6.24, 6.25, 11.47], [0.0, 0.0, 11.48], [-0.01, 2.04, 13.59], [-6.19, 4.17, 13.53], [-6.25, 6.25, 13.55], [-6.16, 6.24, 15.62], [-0.01, 0.01, 15.52], [-0.01, 1.92, 17.47], [-6.01, 4.18, 17.7], [-6.22, 6.24, 17.72], [2.08, 6.25, 7.38], [0.0, 4.17, 7.46], [0.0, 6.24, 9.4], [-6.24, 8.33, 9.4], [2.08, 6.24, 9.39], [2.08, 6.25, 11.47], [0.0, 4.17, 11.48], [-0.0, 6.2, 13.48], [2.08, 4.16, 13.54], [2.08, 6.24, 13.55], [1.94, 6.24, 15.62], [-0.02, 4.13, 15.6], [-0.05, 6.2, 18.04], [2.03, 4.17, 17.61], [2.03, 6.26, 17.71], [-2.08, 2.08, 7.38], [0.0, 8.33, 7.46], [0.0, 10.41, 9.4], [2.08, 8.33, 9.4], [-2.08, 2.08, 9.39], [-2.08, 2.08, 11.47], [0.0, 8.33, 11.48], [-4.16, 2.1, 13.48], [2.02, 8.32, 13.54], [-2.09, 2.07, 13.56], [-2.22, 2.1, 15.65], [-0.02, 8.32, 15.62], [-0.0, 10.3, 18.08], [1.97, 8.31, 17.62], [-2.11, 2.05, 17.74], [-5.35, 6.89, 31.02], [-6.21, 4.87, 29.66], [-3.47, 5.79, 29.66], [-1.2, 4.81, 28.96], [-4.84, 5.33, 27.71], [-5.92, 3.23, 26.85], [-2.71, 4.3, 26.85], [-1.72, 6.37, 25.77], [-5.47, 6.89, 24.82], [-6.44, 4.71, 23.84], [-3.35, 6.06, 23.79], [-1.39, 4.72, 22.82], [-5.01, 5.24, 21.87], [-6.44, 6.11, 19.78], [-3.78, 7.27, 21.08], [-1.99, 5.91, 20.07], [-4.31, 3.77, 31.02], [-1.01, 10.08, 29.66], [-2.43, 2.67, 29.66], [-0.15, 1.69, 28.96], [-3.8, 2.2, 27.71], [-0.72, 8.43, 26.85], [-1.67, 1.18, 26.85], [-0.68, 3.25, 25.77], [-4.25, 3.81, 24.81], [-1.27, 10.15, 23.86], [-2.16, 2.58, 23.92], [-0.18, 1.73, 22.54], [-4.13, 2.12, 20.93], [-2.36, 10.5, 19.77], [-4.02, 4.36, 19.82], [0.02, 3.72, 19.33], [0.89, 8.98, 31.02], [0.04, 6.95, 29.66], [2.78, 7.87, 29.66], [-3.28, 11.05, 28.96], [1.4, 7.41, 27.71], [0.32, 5.31, 26.85], [-4.8, 10.55, 26.85], [-7.96, 4.29, 25.77], [0.8, 8.92, 24.8], [-0.08, 6.73, 23.7], [2.99, 8.04, 23.82], [-3.28, 11.02, 22.51], [1.54, 7.56, 21.77], [-0.48, 8.0, 20.32], [-1.81, 1.75, 19.78], [-8.24, 4.15, 19.34], [1.93, 5.85, 31.02], [1.08, 3.83, 29.66], [-4.51, 8.91, 29.66], [-2.24, 7.93, 28.96], [-5.88, 8.45, 27.71], [-6.96, 6.35, 26.85], [-3.75, 7.42, 26.85], [-2.76, 9.49, 25.77], [2.03, 5.86, 24.8], [0.81, 3.88, 23.74], [-4.24, 8.85, 23.69], [-2.03, 8.0, 22.67], [-5.92, 8.44, 21.77], [0.29, 5.43, 21.16], [2.51, 6.39, 19.71], [-4.16, 8.63, 19.09]], "relaxed_positions_A": [[-2.08, 6.25, 7.38], [-4.16, 4.17, 7.46], [-4.16, 6.24, 9.4], [-2.08, 4.16, 9.4], [-2.08, 6.24, 9.39], [-2.08, 6.25, 11.47], [-4.16, 4.17, 11.48], [-4.16, 6.28, 13.49], [-2.1, 4.16, 13.51], [-2.08, 6.25, 13.53], [-2.05, 6.26, 15.55], [-4.11, 4.21, 15.6], [-4.13, 6.41, 17.89], [-2.17, 4.19, 17.89], [-2.08, 6.28, 17.51], [-2.08, 10.41, 7.38], [-4.16, 8.33, 7.46], [-4.16, 10.41, 9.4], [-2.08, 8.33, 9.4], [-2.08, 10.41, 9.39], [-2.08, 10.41, 11.47], [-4.16, 8.33, 11.48], [-4.15, 10.41, 13.64], [-2.04, 8.34, 13.51], [-2.07, 10.42, 13.57], [-1.89, 10.4, 15.67], [-4.13, 8.34, 15.59], [-4.12, 10.56, 17.4], [-2.02, 8.32, 17.87], [-2.03, 10.43, 17.76], [-6.25, 6.25, 7.38], [-8.32, 4.17, 7.46], [0.0, 2.08, 9.4], [-6.24, 4.16, 9.4], [-6.24, 6.24, 9.39], [-6.24, 6.25, 11.47], [0.0, 0.0, 11.48], [0.0, 2.06, 13.62], [-6.18, 4.17, 13.56], [-6.24, 6.25, 13.56], [-6.12, 6.27, 15.66], [0.01, 0.01, 15.51], [0.02, 1.9, 17.45], [-5.95, 4.17, 17.71], [-6.21, 6.23, 17.78], [2.08, 6.25, 7.38], [0.0, 4.17, 7.46], [0.0, 6.24, 9.4], [-6.24, 8.33, 9.4], [2.08, 6.24, 9.39], [2.08, 6.25, 11.47], [0.0, 4.17, 11.48], [0.0, 6.22, 13.48], [2.07, 4.16, 13.55], [2.09, 6.24, 13.56], [1.93, 6.19, 15.66], [-0.04, 4.15, 15.59], [-0.06, 6.26, 18.05], [2.0, 4.16, 17.68], [2.05, 6.26, 17.77], [-2.08, 2.08, 7.38], [0.0, 8.33, 7.46], [0.0, 10.41, 9.4], [2.08, 8.33, 9.4], [-2.08, 2.08, 9.39], [-2.08, 2.08, 11.47], [0.0, 8.33, 11.48], [-4.16, 2.09, 13.49], [2.03, 8.32, 13.59], [-2.08, 2.07, 13.57], [-2.23, 2.12, 15.66], [-0.03, 8.3, 15.62], [0.03, 10.29, 18.11], [2.03, 8.31, 17.52], [-2.08, 2.06, 17.76], [-5.4, 6.88, 31.17], [-6.26, 4.86, 29.82], [-3.51, 5.77, 29.81], [-1.24, 4.79, 29.11], [-4.89, 5.31, 27.86], [-5.97, 3.21, 27.0], [-2.76, 4.28, 27.0], [-1.76, 6.35, 25.92], [-5.54, 6.83, 24.95], [-6.48, 4.58, 23.94], [-3.4, 6.08, 23.85], [-1.44, 4.7, 22.88], [-5.06, 5.19, 21.94], [-6.49, 6.0, 19.84], [-3.84, 7.24, 21.18], [-2.0, 5.97, 20.08], [-4.36, 3.75, 31.17], [-1.05, 10.06, 29.82], [-2.47, 2.65, 29.81], [-0.2, 1.67, 29.11], [-3.85, 2.19, 27.86], [-0.77, 8.42, 27.0], [-1.72, 1.16, 27.0], [-0.72, 3.23, 25.92], [-4.25, 3.79, 24.91], [-1.39, 10.2, 23.99], [-2.13, 2.5, 24.02], [-0.16, 1.72, 22.63], [-4.12, 2.1, 20.89], [-2.35, 10.57, 19.81], [-3.98, 4.38, 19.89], [0.03, 3.72, 19.37], [0.84, 8.96, 31.17], [-0.01, 6.94, 29.82], [2.73, 7.85, 29.81], [-3.32, 11.04, 29.11], [1.36, 7.39, 27.86], [0.27, 5.29, 27.0], [-4.84, 10.53, 27.0], [-8.01, 4.27, 25.92], [0.72, 8.92, 24.9], [-0.1, 6.68, 23.77], [2.93, 8.11, 23.92], [-3.39, 10.96, 22.61], [1.51, 7.56, 21.86], [-0.51, 7.98, 20.43], [-1.77, 1.83, 19.77], [-8.26, 4.15, 19.4], [1.88, 5.84, 31.17], [1.03, 3.82, 29.82], [-4.55, 8.89, 29.81], [-2.28, 7.92, 29.11], [-5.93, 8.43, 27.86], [-7.01, 6.33, 27.0], [-3.8, 7.41, 27.0], [-2.8, 9.47, 25.92], [2.01, 5.86, 24.93], [0.78, 3.92, 23.83], [-4.3, 8.74, 23.79], [-2.05, 7.99, 22.76], [-5.97, 8.4, 21.84], [0.25, 5.43, 21.21], [2.47, 6.48, 19.74], [-4.21, 8.69, 19.22]], "largest_force_eV_per_A": 0.068}, "notes_on_the_results": {"warnings": ["The joined cell has rearranged, moving an atom of Se in TiSe by 1.7 Å, and another search could end elsewhere.", "The calculated cell of TiSe differs in shape from its measured one by over 5%, so the fit and the strains may not be the real crystal's."]}, "run_times": ["structure search with the learned potential PET-MAD and D3 (139 atoms): 464 s on 16 vCPUs (AMD EPYC).", "r²SCAN+rVV10 relaxation of a slab in our DFT code, 5 runs (64 to 139 atoms): 95 to 826 s each on 16 vCPUs (Intel Xeon).", "r²SCAN+rVV10 single point of a slab in our DFT code, 5 runs (64 to 139 atoms): 82 to 431 s each on 16 vCPUs (Intel Xeon)."]}